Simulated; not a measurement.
{"guest": "Ti", "face": "δ-Ni₂Si(100)", "about": "Ti in place of Ni, from the face inwards. That bears on whether it gathers at the face of a growing film of Ni2Si, or is buried in it. The face was cut from the crystal with a = 5.02, b = 3.71, c = 7.04 Å, with Ni outermost.", "method": "Plane-wave PAW DFT in VASP 6.6.1, with its usual datasets at 450 eV. rev-vdW-DF2 made the structures, from the proposals of the learned potential PET-MAD. RPBE, BEEF-vdW and r²SCAN+rVV10 are single points on those, with all lengths scaled to each one's own lattice. The face is an ideal one, in a small cell with no other defect, and energies are electronic unless they say otherwise. The slab is Ni40Si20, 11.9 Å thick with its lowest 24 atoms held, in a cell of 0.52 nm² by 25.6 Å. Its k-mesh is 3×3 for structures and 4×5 shifted for energies, which are extrapolated from a Gaussian smearing of 0.2 eV, and have a dipole correction. The slab's runs have no spin, and each state was tested for a magnet from one start in rev-vdW-DF2. As the clean slab relaxed, an atom moved by 0.44 Å from the ideal cut. Against rev-vdW-DF2's, lengths are +1.2% in RPBE, +0.7% in BEEF-vdW, -0.9% in r²SCAN+rVV10. The guest is counted from solid Ti, and the atom that it replaces from ferromagnetic solid Ni, which needn't be in equilibrium with this compound.", "search": "One Ni atom was replaced in each of 4 of its planes, which belong to 2 unlike sublattices. Energies are compared within each. At each site, PET-MAD relaxed 32 starts up to 1.5 Å off the site, and DFT the lowest one or two that stayed within 2.4 Å of it and left the other atoms on theirs. Any structure in which whole planes of the film had slid was set aside, even if lower, since these values are for the unfaulted film. The guest may be lower between the atoms, on top of the face, or where a neighbour has filled the site, none of which is sought here, and nor is any barrier.", "known_errors": ["Our check against measurements, mostly quoted ones, had only lone atoms in pure metals, with no halogen and only two on a lattice site. It added the interstitials' zero-point energies. For the deepest H's energy against the enthalpy of solution in the bulk, in 14 cases (H), rev-vdW-DF2 was off by a mean 0.11 eV (24% of their mean size), and by 21% in the changes between them, which met our mark. The first figure is 42% in RPBE, 52% in BEEF-vdW and 23% in r²SCAN+rVV10. For the face's state against the deepest, beside the enthalpy of segregation, in 15 cases (C, S, Si and H), rev-vdW-DF2 was off by a mean 0.29 eV (23% of their mean size), and by 56% in the changes between them, which missed our mark. The first figure is 25% in RPBE, 25% in BEEF-vdW and 30% in r²SCAN+rVV10. Those on a lattice site were off by 0.70 eV (50%) and 0.75 eV (79%), against measurements that we had marked beforehand as weak.", "In random samples, the differences between a case's states and tops moved by a mean 0.01 eV (1% of their mean size) and at most 0.10 eV, in 174 cases, with two more k-points each way in rev-vdW-DF2. Lone atoms' formation energies then moved by a mean 0.01 eV (1% of their mean size) and at most 0.14 eV, in 171 cases. The Bader charges' grid wasn't tested.", "Our DFT code, a second code with its own datasets, differed on the energies between states and tops by a mean 0.02 eV (1% of their mean size) and at most 0.14 eV, in 122 cases, and in r²SCAN+rVV10 by a mean 0.02 eV (1% of their mean size) and at most 0.15 eV, in 122 cases. It didn't repeat the formation energies.", "On lattice sites, a larger slab moved those differences in rev-vdW-DF2 by a mean 0.11 eV (13% of their mean size) and at most 0.53 eV, in 18 cases, and the formation energies by a mean 0.09 eV (5% of their mean size) and at most 0.59 eV, in 20 cases.", "Between the atoms, a larger slab moved those differences in rev-vdW-DF2 by a mean 0.08 eV (4% of their mean size) and at most 0.37 eV, in 9 cases, and the formation energies by a mean 0.05 eV (4% of their mean size) and at most 0.20 eV, in 9 cases.", "With three times the starts, on the same potential, 1 of 119 states and 1 of 15 tops were new or over 0.05 eV lower."], "sites": [{"site_under_the_outermost_atoms_Å": 0.0, "sublattice": "A", "the_guest_lies": "in the site", "formation_energy_eV": {"rev-vdW-DF2": 0.06, "RPBE": 0.12, "BEEF-vdW": 0.11, "r²SCAN+rVV10": -0.04, "range": "0.16 eV, of values near zero", "signs": "differ"}, "energy_over_that_at_4.4_Å_eV": {"rev-vdW-DF2": -0.06, "RPBE": 0.0, "BEEF-vdW": -0.04, "r²SCAN+rVV10": -0.28, "range": "0.28 eV, of values near zero", "signs": "too near zero to tell"}, "in_rev-vdW-DF2": {"move_off_the_site_Å": 0.27, "height_over_the_clean_face's_outermost_atoms_Å": 0.25, "nearest_neighbours_Å": {"Si": [2.5, 2.54, 2.54], "Ni": [2.54, 2.56, 2.61, 2.64]}, "bader_charge_e": 1.16, "largest_move_of_a_film_atom_Å": 0.28, "it_and_its_neighbours_Å": "Ti 0.00 0.00 0.25; Si -2.07 -1.13 -0.60; Si 2.03 -1.12 -0.77; Si 0.25 2.27 -0.86; Ni -1.73 1.09 -1.25; Ni -0.03 -2.09 -1.24; Ni 0.53 0.24 -2.29; Ni 2.20 1.14 -0.64"}}, {"site_under_the_outermost_atoms_Å": 0.7, "sublattice": "B", "the_guest_lies": "in the site", "formation_energy_eV": {"rev-vdW-DF2": 0.53, "RPBE": 0.57, "BEEF-vdW": 0.61, "r²SCAN+rVV10": 0.51, "range": "0.10 eV, 18% of their mean size", "signs": "agree"}, "energy_over_that_at_3.8_Å_eV": {"rev-vdW-DF2": -0.03, "RPBE": -0.01, "BEEF-vdW": 0.03, "r²SCAN+rVV10": -0.15, "range": "0.18 eV, of values near zero", "signs": "too near zero to tell"}, "in_rev-vdW-DF2": {"move_off_the_site_Å": 0.56, "height_over_the_clean_face's_outermost_atoms_Å": -0.67, "nearest_neighbours_Å": {"Ni": [2.36, 2.48, 2.5, 2.76], "Si": [2.5, 2.55, 2.65, 2.65]}, "bader_charge_e": 1.22, "largest_move_of_a_film_atom_Å": 1.2, "it_and_its_neighbours_Å": "Ti 0.00 0.00 -0.67; Ni 0.60 1.84 -2.02; Ni -1.22 -1.32 -2.39; Ni -1.77 -1.62 0.02; Si -2.15 0.59 0.48; Si 2.44 0.74 -0.57; Si 0.76 -0.22 -3.20; Si 0.21 -2.64 -0.73; Ni 2.06 -1.53 -1.69"}}, {"site_under_the_outermost_atoms_Å": 3.8, "sublattice": "B", "the_guest_lies": "in the site", "formation_energy_eV": {"rev-vdW-DF2": 0.56, "RPBE": 0.59, "BEEF-vdW": 0.58, "r²SCAN+rVV10": 0.66, "range": "0.10 eV, 17% of their mean size", "signs": "agree"}, "in_rev-vdW-DF2": {"move_off_the_site_Å": 0.3, "height_over_the_clean_face's_outermost_atoms_Å": -3.49, "nearest_neighbours_Å": {"Si": [2.46, 2.5, 2.5, 2.63, 2.94], "Ni": [2.51, 2.51, 2.69, 2.7, 2.76, 2.76, 2.78, 2.78, 2.97]}, "bader_charge_e": 1.19, "largest_move_of_a_film_atom_Å": 0.47, "it_and_its_neighbours_Å": "Ti 0.00 0.00 -3.49; Si -2.16 -1.14 -3.73; Si 2.19 -1.10 -3.02; Si 0.33 2.43 -3.02; Ni 0.20 -2.23 -2.34; Ni -1.72 1.43 -2.34; Si -0.24 -0.13 -6.10; Ni 2.25 1.19 -4.36; Ni 1.88 0.99 -1.82; Ni -2.23 0.92 -4.83; Ni -0.50 -2.36 -4.83; Ni -0.01 2.05 -5.37; Ni 1.68 -1.17 -5.37; Si -0.06 -0.03 -0.55; Ni -1.94 -1.03 -1.49"}}, {"site_under_the_outermost_atoms_Å": 4.4, "sublattice": "A", "the_guest_lies": "in the site", "formation_energy_eV": {"rev-vdW-DF2": 0.12, "RPBE": 0.11, "BEEF-vdW": 0.15, "r²SCAN+rVV10": 0.24, "range": "0.13 eV, 84% of their mean size", "signs": "agree"}, "in_rev-vdW-DF2": {"move_off_the_site_Å": 0.2, "height_over_the_clean_face's_outermost_atoms_Å": -4.2, "nearest_neighbours_Å": {"Ni": [2.52, 2.52, 2.55, 2.62, 2.72, 2.72, 2.74, 2.79], "Si": [2.55, 2.55, 2.61, 2.64, 2.64]}, "bader_charge_e": 1.23, "largest_move_of_a_film_atom_Å": 0.31, "it_and_its_neighbours_Å": "Ti 0.00 0.00 -4.20; Ni 0.02 2.10 -2.80; Ni 1.74 -1.17 -2.80; Ni -2.20 -1.16 -3.68; Si 1.45 -1.41 -5.75; Si -0.35 1.99 -5.75; Si 2.16 1.14 -3.26; Ni -0.54 -0.29 -1.65; Si -2.06 1.04 -2.93; Si -0.30 -2.29 -2.93; Ni -2.33 0.88 -5.32; Ni -0.59 -2.41 -5.32; Ni -0.58 -0.31 -6.86; Ni 1.63 0.86 -6.30"}}], "doubts": ["Some of these results are doubtful; see the notes after them."], "notes_on_the_results": {"doubts": ["The clean slab may be a magnet, as its test with spin gave no usable energy.", "The state at 0.7 Å has one of the film's atoms 1.2 Å off its site, so its energy includes that rearrangement."]}, "run_times": ["rev-vdW-DF2 single points on a crystal at several volumes in VASP, 3 runs (1 to 12 atoms): 356 to 1,033 s each on 16 vCPUs (AMD EPYC).", "RPBE single points on a crystal at several volumes in VASP, 3 runs (1 to 12 atoms): 41 to 621 s each on 16 vCPUs (AMD EPYC).", "BEEF-vdW single points on a crystal at several volumes in VASP, 3 runs (1 to 12 atoms): 380 to 1,097 s each on 16 vCPUs (AMD EPYC).", "r²SCAN+rVV10 single points on a crystal at several volumes in VASP, 3 runs (1 to 12 atoms): 106 to 1,146 s each on 16 vCPUs (AMD EPYC).", "a search with the learned potential PET-MAD, 5 runs (60 atoms): 55 to 86 s each on 16 vCPUs (AMD EPYC).", "rev-vdW-DF2 relaxation of a slab in VASP, with the learned potential PET-MAD choosing the steps, 7 runs (60 atoms): 646 to 1,276 s each on 16 vCPUs (AMD EPYC, Intel Xeon).", "rev-vdW-DF2 single point on a slab in VASP, with Bader's charges by critic2, 5 runs (60 atoms): 460 to 704 s each on 16 vCPUs (AMD EPYC).", "RPBE, BEEF-vdW and r²SCAN+rVV10 single points on a slab in VASP, 5 runs (60 atoms): 2,106 to 3,766 s each on 16 vCPUs (AMD EPYC, Intel Xeon).", "rev-vdW-DF2 test for spin in VASP, 5 runs (60 atoms): 1,538 to 11,524 s each on 16 vCPUs (AMD EPYC)."]}